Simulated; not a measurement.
{"formula": "PtIn", "space_group": "C2/m", "property": "lattice thermal conductivity", "of": {"temperature_K": 300}, "method": {"name": "the phonons' Boltzmann equation with three-phonon, four-phonon and isotope scattering but none by electrons, and wave-like tunnelling between branches, on forces from r²SCAN", "program": "The DFT code, phono3py 4.13 and FourPhonon 1.3, with our own scripts for the force constants", "known_error": "In our test on six metals, against the lattice's part in published calculations that have the electrons' scattering, three came within 15% and three were about 2 to 4 times too high, and four carbides and nitrides that we checked for their high values were 4 to 9 times too high."}, "notes": ["The conductivity is a mean over directions, for the perfect lattice as it is at 0 K, whether or not that survives to this temperature.", "The force constants were fitted to the forces in 142 randomly displaced supercells, without the long-range forces of Born charges, which need a gap.", "In r²SCAN the crystal has no gap, or one of under 0.1 eV. Heat that electrons carry, which is most of a good metal's, is left out, and so is their scattering of phonons. In our test, InAs, InSb and black phosphorus, whose calculated gaps are under 0.1 eV, came within 13% of their measured conductivities. Cu, TiC and θ-TaN came within 15% of the lattice's part in published calculations that have that scattering, but W was 4 times as high. Al was about 2 to 3.5 times as high as published even without it. TiN, HfN, TaC and NbC, which were checked for their high values, were 4 to 9 times as high as published lattice parts.", "The strongest bonds set the cubic forces' share, which says little of a loosely held atom.", "The carriers' medians are weighted by the heat that each mode carries, and that of the free path needn't be the product of the other two. These medians follow whichever modes still carry the heat, so more scattering can raise them.", "Branches are counted from the lowest at each wavevector.", "The phonons' mesh has 910 wavevectors, and a listed mode's share of the heat is that of all its equivalent wavevectors together. The modes nearest Γ also stand for the longer waves that the mesh misses, so their shares, and those of the lowest frequencies, depend on the mesh.", "Tunnelling between branches is in the conductivity, and is left out of the shares of the heat and of the medians.", "The grains' walls are taken to scatter every phonon. The values by axis within one grain have the bulk crystal's tunnelling.", "An element's sites are numbered in the order in which the structure lists them.", "The heat capacity and the diffusivity too are the vibrations' alone.", "The supercells' electrons are smeared by 0.2 eV, which weakens any anomaly that comes from the Fermi surface.", "Wavevectors q are in the reciprocal axes of the conventional cell.", "The values leave out spin–orbit coupling.", "The remaining notes are on the crystal's structure and ground state.", "A real form can lie above another if it is made at high pressure or temperature. DFT can also misrank two forms, as r²SCAN puts rutile above anatase, and hcp Co above bcc."], "caution": "Some of these results are doubtful; see the notes after them.", "values": {"conductivity_W_per_m_K": 1.4, "conductivity_by_axis_W_per_m_K": {"a": 1.3, "b": 1.6, "c": 1.2}, "principal_conductivities_W_per_m_K": [1.1, 1.4, 1.6], "isotopically_pure_conductivity_W_per_m_K": 1.4, "conductivity_in_100_nm_grains_W_per_m_K": 1.1, "conductivity_by_axis_within_one_100_nm_grain_W_per_m_K": {"a": 0.99, "b": 1.2, "c": 0.87}, "frequency_below_which_heat_is_carried_in_100_nm_grains_cm-1": {"50%": 37, "90%": 92}, "percent_of_heat_by_the_lowest_three_branches_in_100_nm_grains": 73, "lattice_thermal_diffusivity_mm2_per_s": 0.65, "isochoric_heat_capacity_MJ_per_m3_K": 2.14, "heat_carriers": {"median_free_path_nm": 24, "median_speed_km_per_s": 1.8, "median_lifetime_ps": 12, "percent_of_heat_capacity_that_carries_half_the_heat": 0.46}, "frequency_below_which_heat_is_carried_cm-1": {"50%": 33, "90%": 82}, "percent_of_heat_by_frequency_cm-1": {"0 to 20": 20, "20 to 40": 45, "40 to 60": 18, "60 to 80": 7, "80 to 100": 6, "100 to 120": 3, "over 120": 2}, "percent_of_heat_by_branch": {"1": 23, "2": 26, "3": 30, "4": 2, "5": 1, "6": 1, "7 to 30": 16}, "modes_that_carry_the_most_heat": [{"branch": 3, "at": "q = (1/5, 0, 0)", "equivalent_wavevectors": 2, "frequency_cm-1": 24, "speed_km_per_s": 3.9, "lifetime_ps": 34, "percent_of_heat": 3.6}, {"branch": 3, "at": "q = (1/5, 1/13, 0)", "equivalent_wavevectors": 4, "frequency_cm-1": 33, "speed_km_per_s": 3.8, "lifetime_ps": 20, "percent_of_heat": 3.5}, {"branch": 3, "at": "q = (0, 1/13, 0)", "equivalent_wavevectors": 2, "frequency_cm-1": 23, "speed_km_per_s": 3.9, "lifetime_ps": 30, "percent_of_heat": 3.1}, {"branch": 3, "at": "q = (0, 1/13, 1/7)", "equivalent_wavevectors": 4, "frequency_cm-1": 37, "speed_km_per_s": 3.7, "lifetime_ps": 18, "percent_of_heat": 3.1}, {"branch": 3, "at": "q = (1/5, 1/13, −1/7)", "equivalent_wavevectors": 4, "frequency_cm-1": 33, "speed_km_per_s": 3.6, "lifetime_ps": 17, "percent_of_heat": 2.8}, {"branch": 3, "at": "q = (1/5, 0, −1/7)", "equivalent_wavevectors": 2, "frequency_cm-1": 23, "speed_km_per_s": 3.5, "lifetime_ps": 28, "percent_of_heat": 2.6}, {"branch": 3, "at": "q = (0, 0, 1/7)", "equivalent_wavevectors": 2, "frequency_cm-1": 29, "speed_km_per_s": 3.8, "lifetime_ps": 23, "percent_of_heat": 2.5}, {"branch": 2, "at": "q = (0, 1/13, 0)", "equivalent_wavevectors": 2, "frequency_cm-1": 12, "speed_km_per_s": 2.0, "lifetime_ps": 80, "percent_of_heat": 2.3}], "heat_capacity_weighted_anharmonic_linewidth_percent_of_frequency": 4.8, "cubic_forces_at_classical_thermal_displacements_percent_of_harmonic": 22, "four_phonon_percent_of_heat_carrying_phonons_scattering": 9, "tunnelling_percent_of_conductivity": 13}, "structure": {"cell": {"a": 13.245, "b": 4.437, "c": 7.668, "beta": 123.19}, "sites": [["Pt", "2a", 0, 0, 0], ["Pt", "4i", 0.1089, 0, 0.4416], ["Pt", "4i", 0.2599, 0, 0.2609], ["In", "2d", 0, 0.5, 0.5], ["In", "4i", 0.1484, 0, 0.8439], ["In", "4i", 0.3712, 0, 0.7573]], "relaxed_in": "r²SCAN", "starting_structure": "a calculated one from the Materials Project"}, "ground_state": {"method": "r²SCAN", "program": "dft", "energy_above_hull_meV_per_atom": 54, "magnetic_order": "none"}, "notes_on_the_results": {"notes": ["The direction of the lowest principal value lies 11° from c.", "The conductivity would be 8% higher without four-phonon scattering, and unchanged in the relaxation-time approximation.", "Our own correction for the longest sound waves, which phono3py's mesh samples poorly, gives 14% of the conductivity.", "Tunnelling isn't calculated again for the mean values without four-phonon scattering, with one isotope of each element and in grains, but is held at 0.19 W/(m K).", "By the fitted force constants, the lowest optical mode at Γ is 58 cm⁻¹, moving the atoms mostly along a, with 79% of its kinetic energy on Pt (49% on Pt2 and 30% on Pt3) and 21% on In (12% on In2); and the lowest mode of the waves that double the cell, at q = (0, 0, 1/2), is 41 cm⁻¹, moving the atoms mostly along a, with 64% of its kinetic energy on Pt (45% on Pt2 and 19% on Pt3) and 36% on In (16% on In3 and 14% on In1).", "At 300 K its phonons are strongly damped. Heat then also shifts their frequencies, which is left out, and can change the value by a third or more.", "A separate calculation of its harmonic spectrum, by frozen waves, found no imaginary mode at its own wavevectors.", "The remaining notes are on the crystal's structure and ground state.", "The crystal lies 54 meV per atom above another structure of this formula, one from OQMD in space group P6_3/mmc."]}, "run_times": {"this_property": ["Drawing of randomly displaced supercells: 2 s on 4 vCPUs (AMD EPYC).", "r²SCAN single point, 146 runs: from 17 s (30 atoms, 36 k-points) to 1.7 min (50 atoms, 36 k-points) on 16 vCPUs (AMD EPYC), summing to 84 min.", "phono3py and FourPhonon, phonon Boltzmann transport with three-phonon scattering and randomly sampled four-phonon processes, after a fit of force constants to given forces (10 atoms, 910 three-phonon q-points): 3.6 min on 16 vCPUs (Intel Xeon).", "Together these used 23 vCPU-hours."]}}